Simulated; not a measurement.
{"formula": "K2Fe2O(C2O4)2Cl2·4H2O", "space_group": "Fdd2", "property": "altermagnetism and spin splitting", "method": {"name": "r²SCAN+U+rVV10 (U = 2.5 eV on Fe)", "program": "dft", "known_error": "Its classing of a given order agreed with a second analysis for all 137 antiferromagnets in our tests, and r²SCAN overstated the largest splitting by 40% in the one metal that we set against photoemission (Yang et al., arXiv:2405.12575)."}, "notes": ["The remaining notes are on the crystal's structure and ground state.", "In our tests on oxides, the gap in r²SCAN with a U missed measured ones by 0.5 eV on average, and was about as often too wide as too narrow.", "r²SCAN+U+rVV10 can choose the wrong magnetic order, or give one to a crystal that really has none."], "values": {"is_altermagnet": true, "largest_spin_moment_within_a_sphere_μB": 3.75, "wave_type": "d", "mean_splitting_in_the_top_1_eV_of_filled_states_eV": 0.008, "mean_splitting_in_the_bottom_1_eV_of_empty_states_eV": 0.004, "largest_splitting_in_those_filled_states_eV": 0.05, "is_clearly_below_other_sorts_of_order": true, "best_other_order_less_best_altermagnet_meV_per_magnetic_atom": 4.2}, "structure": {"cell": {"a": 15.082, "b": 23.925, "c": 8.35}, "sites": [["K", "16b", 0.0238, 0.0788, 0], ["Fe", "16b", 0.0703, 0.4462, 0.893], ["H", "16b", 0.0233, 0.3027, 0.3624], ["H", "16b", 0.083, 0.2302, 0.1727], ["H", "16b", 0.1182, 0.491, 0.2637], ["H", "16b", 0.0812, 0.3042, 0.5124], ["C", "16b", 0.0458, 0.11, 0.6023], ["C", "16b", 0.059, 0.1383, 0.4389], ["O", "8a", 0, 0, 0.3078], ["O", "16b", 0.0102, 0.4289, 0.108], ["O", "16b", 0.0152, 0.1193, 0.3242], ["O", "16b", 0.0666, 0.3258, 0.4177], ["O", "16b", 0.0918, 0.128, 0.7155], ["O", "16b", 0.1092, 0.4883, 0.3782], ["O", "16b", 0.1131, 0.1783, 0.4334], ["Cl", "16b", 0.0721, 0.2574, 0.7545]], "relaxed_in": "r²SCAN+U+rVV10 (U = 2.5 eV on Fe)", "starting_structure": "a measured one from the Crystallography Open Database"}, "ground_state": {"method": "r²SCAN+U+rVV10", "program": "dft", "energy_above_hull_meV_per_atom": 72, "magnetic_order": "antiferromagnetic"}, "notes_on_the_results": {"notes": ["In the calculated order, spins are opposed in all of the Fe–Fe pairs at 3.33 Å. The real crystal's pattern can be another.", "It is an altermagnet, of d-wave type. No translation or inversion takes one spin's atoms to the other's, but a twofold rotation does. So the two spins' bands are split, with a sign that changes across two surfaces through Γ. Of the orders that were searched, the best that isn't an altermagnet lies 8.4 meV per Fe higher. That compares the best order of each sort on the structure and k-points of the search's rougher runs, and so leaves out what each gains by relaxing. An order that alternates from cell to cell is no altermagnet. For each of the 4 distinct ways to double the cell, the one that is most like this order was also run, with no atom moved from this order's own relaxed structure. The lowest of those, which alternates across the (111) planes, lies 4.2 meV per Fe higher. The energy that is given for the best other order counts the lowest of the doubled cells too.", "The splittings leave out spin–orbit coupling, and are between each band and the same band of the other spin at its k-point. A mean splitting is over a mesh of 251 k-points that is skewed to keep off the planes where symmetry allows no splitting. The largest splitting found in the top 1 eV of the filled states is 0.050 eV, between −0.94 and −0.89 eV from the valence top, at a point near k = (0.07, 0.33, 0.6). Bands are paired in order of energy, which understates a splitting where they cross. Here k is in the reciprocal axes of the conventional cell."]}, "run_times": {"this_property": ["r²SCAN+U+rVV10 single point with band energies (62 atoms, 75 k-points, bands at 125 k-points, spin-polarised): 6.3 min on 16 vCPUs (AMD EPYC).", "r²SCAN+U+rVV10 single point, 5 runs (spin-polarised): from 43 s (62 atoms, 24 k-points) to 90 s (124 atoms, 12 k-points) on 16 vCPUs (AMD EPYC), summing to 6.1 min.", "Together these used 3.3 vCPU-hours."]}}